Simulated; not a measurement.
{"formula": "RbCdBrCl2", "space_group": "P4/mmm", "property": "refractive index and optical absorption", "method": {"name": "r²SCAN+rVV10 by independent particles, moved to HSE06's gap, without excitons, local fields, phonons or spin–orbit coupling", "program": "dft", "known_error": "In our tests on 54 crystals with direct gaps over 1.2 eV, it missed the refractive index measured below the gap by 3% on average, while Abbe numbers were about a quarter too high, and absorption near the edge was often only half the measured."}, "notes": ["The onsets share the error of HSE06's gap. In our tests on 31 oxides and halides of Zn, Cd, Ga, In, Ge, Sn or Sb, HSE06's gap was nearly always narrower than the measured one, by 0.55 eV on average.", "The remaining notes are on the crystal's structure and ground state.", "The gap of a halide in r²SCAN+rVV10 is typically 25 to 35% too narrow, by our tests."], "values": {"refractive_index_at_long_wavelengths": 1.8, "electronic_permittivity": 3.23, "refractive_index_at_589_nm": 1.84, "refractive_index_at_589_nm_by_polarisation": {"across c": 1.82, "along c": 1.87}, "birefringence_at_long_wavelengths": 0.04, "birefringence_at_589_nm": 0.05, "abbe_number": 25, "onset_of_direct_absorption_at_1_per_μm_eV": 3.47, "onset_above_band_gap_eV": 0.79, "onset_of_direct_absorption_at_10_per_μm_eV": 5.34, "direct_absorption_at_589_nm_per_μm": 0, "efficiency_of_an_ideal_solar_cell_0.5_μm_thick_by_direct_absorption_percent": 1.0}, "structure": {"cell": {"a": 5.182, "c": 5.461}, "sites": [["Rb", "1a", 0, 0, 0], ["Cd", "1d", 0.5, 0.5, 0.5], ["Br", "1c", 0.5, 0.5, 0], ["Cl", "2e", 0, 0.5, 0.5]], "relaxed_in": "r²SCAN+rVV10", "starting_structure": "a calculated one from the Alexandria database"}, "ground_state": {"method": "r²SCAN+rVV10", "program": "dft", "energy_above_hull_meV_per_atom": 36, "magnetic_order": "none"}, "notes_on_the_results": {"notes": ["Every transition is moved up by 0.66 eV, which makes the least direct gap 3.42 eV, as in HSE06. The band gap in HSE06 is 2.68 eV, and without phonons nothing is absorbed between the two.", "The transition across r²SCAN+rVV10's least direct gap, at Γ, is allowed: its Kane energy 2|p|²/m is 3.77 eV, as a mean over polarisations (2.5 across c and 6.3 along c). That is summed over the 3 transitions within about 0.03 eV of the lowest.", "The polarisations' onsets lie close together: their spread, from where one reaches 1 per μm to where all do, is 0.02 eV.", "Up to 10 eV, the mean ε₂, smoothed by 0.1 eV, has peaks of 3.0 at 7.0 eV and 4.2 at 9.4 eV.", "Sunlight (AM1.5G) offers 4.2 mA/cm² above the band gap of 2.68 eV, of which a film 500 nm thick on a mirror, with no reflection at its front, absorbs 0.5 by direct transitions. With only the radiative loss of a perfect absorber with that gap, a film's efficiency would be 1.0%. With so indirect a gap a real film also absorbs with a phonon's help, as silicon does, and could be far more efficient."]}, "run_times": {"this_property": ["HSE06 single point with band energies (5 atoms, 5×5×5 k-mesh, bands at 4 k-points): 16 s on 16 vCPUs (Intel Xeon).", "r²SCAN+rVV10 single point with independent-particle optics (5 atoms, 108 k-points, 52 bands, k·p interpolation between the k-points): 11 s on 4 vCPUs (AMD EPYC).", "r²SCAN+rVV10 single point with independent-particle optics (5 atoms, 108 k-points, 1 k-point for the optics, 12 empty bands): 9 s on 4 vCPUs (Intel Xeon).", "Together these used 5.6 vCPU-minutes."]}}